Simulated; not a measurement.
{"formula": "Hf4WIn3", "space_group": "P4/mmm", "property": "optical response and colour of a metal", "method": {"name": "r²SCAN", "program": "dft", "known_error": "In our tests on 21 metals, its reflectance near 633 nm missed the measured one by 4 percentage points in the median, but by 19 to 28 in copper, TiN and AuAl₂, and in an earlier test by 38 in VN."}, "notes": ["The spectrum is that of independent particles, without local fields or spin–orbit coupling. The free electrons' damping isn't calculated, but taken as 0.1 eV. The transitions between bands are smeared by 0.1 eV, and their lifetimes, which would smooth peaks and dips, are left out.", "A reflectance is a flat surface's at normal incidence, and the colour is that of its mirror reflection in daylight. They and ε are means over polarisations. The film is free-standing and has that mean ε, and the sunlight is AM1.5G. The sphere is far smaller than the wavelength, and a value for a range is a mean over photon energy.", "The lowest plasmon is taken as the first energy at which ε₁ rises through zero with an ε₂ under 2, or under 5 if that zero is sharp. The strongest peak of energy loss can lie far higher. Over 8 eV ε₁ often grazes zero, so the plasmon can be many eV wide, and another zero could have counted. Its energy hasn't been tested against measurement."], "structure": {"cell": {"a": 3.337, "c": 15.029}, "sites": [["Hf", "2g", 0, 0, 0.1024], ["Hf", "2g", 0, 0, 0.3645], ["W", "1c", 0.5, 0.5, 0], ["In", "1d", 0.5, 0.5, 0.5], ["In", "2h", 0.5, 0.5, 0.235]], "relaxed_in": "r²SCAN", "starting_structure": "a calculated one from the Alexandria database"}, "values": {"unscreened_plasma_energy_of_free_electrons_eV": 3.65, "least_unscreened_plasma_energy_over_polarisations_eV": 1.38, "polarisation_of_plasmon_and_onset": "across c", "lowest_plasmon_eV": 14.74, "interband_onset_eV": null, "reflectance_percent": {"450 nm": 51, "550 nm": 54, "633 nm": 58, "650 nm": 58}, "permittivity_at_633_nm": {"ε1": 2.7, "ε2": 28}, "interband_ε2": {"0.5 eV": 39, "0.75 eV": 30, "1 eV": 30, "1.25 eV": 27, "1.5 eV": 26, "2 eV": 26, "3 eV": 19, "5 eV": 10}, "colour_CIELAB": {"L*": 79, "a*": 2, "b*": 3, "C*": 4}, "sunlight_absorbed_by_an_opaque_piece_percent": 44, "daylight_through_a_10_nm_film_percent": 20, "width_of_hyperbolic_range_eV": 0.0, "absorption_of_a_small_sphere_in_water_um2_per_um3": {"400 to 700 nm": 12, "700 to 1350 nm": 4.2}, "mean_interband_ε2_from_800_to_2500_nm": 30}, "ground_state": {"method": "r²SCAN", "program": "dft", "energy_above_hull_meV_per_atom": 79, "magnetic_order": "none"}, "notes_on_the_results": {"notes": ["The free electrons' plasma energy is 3.65 eV (4.4 across c and 1.4 along c). The plasmon is given for light polarised across c, where the crystal conducts best. That polarisation's ε₁ first rises through zero at 0.71 eV, but with an ε₂ of 30 that is too damped to count as a plasmon. The lowest zero that is sharp, or has little loss, is the plasmon at 14.74 eV.", "For light polarised across c, the ε₂ of the transitions between bands is already over 1 at 0.3 eV, the lowest energy that is looked at, so no onset is given. A clear window, in which it stays under 1 just above the plasmon, is looked for only where the plasmon lies under 5 eV.", "At 633 nm, by axis, ε is −2.2 + 29i across c and 12 + 24i along c. Depending on the polarisation, it reflects 61% across c and 52% along c, a contrast of 9 points.", "The absorption of a small sphere of it in water has no strong, clear peak between 0.5 and 5 eV, but rises to 50 μm² per μm³ by 5 eV. The sphere's plasmon needs ε₁ near −3.5 and a small ε₂.", "From 2.87 eV to 3.49 eV, ε₁ is negative for one polarisation and positive for another, and that is the widest of several such stretches. But to count as hyperbolic it has to be larger in size than ε₂ in both, and no such range is 0.05 eV wide. Within that stretch it comes nearest at 3.16 eV, where ε is −2.8 + 16i across c and 3.4 + 18i along c."]}, "run_times": {"this_property": ["r²SCAN single point with independent-particle optics (8 atoms, 324 k-points, 162-point k-mesh for the optics, 154 bands, k·p interpolation between the k-points): 2.1 min on 4 vCPUs (Intel Xeon)."]}}